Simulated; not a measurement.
{"formula": "K3GaCl6", "space_group": "Cmc2_1", "property": "orbital make-up of the electronic states", "method": {"name": "r²SCAN+rVV10, with Löwdin's projections of the states", "program": "our DFT code", "known_error": "In our tests on 61 crystals, our DFT code and VASP agreed within 0.05 eV on a centre and 1 point on a share nine times in ten, but another choice of orbitals often changes a share by 10 to 60% of itself, and typically moves a centre by 0.1 eV, or by 0.3 for an early metal's d and 0.7 for a metal's p."}, "notes": ["Our DFT code projects the states on free atoms' orbitals, made orthogonal by Löwdin's method, and our own script averages over energy, so counts and shares are approximate.", "A shell's centre is the mean energy of the middle 80% of its filled states, over all its element's atoms, and its marks are the means around their 10% and 90% points. Its count includes its share of the bonds, so a formally empty shell has one too.", "Energies are from the valence-band top, and states are counted down to −17 eV. A shell may have gaps between its marks, so its centre is a mean and needn't be a level. Weight in a distant band can pull a mark far out, and the centre too.", "The shares of the highest filled and the lowest empty state are means over any states that are degenerate with them. Those within 0.3 eV can differ, since a flatter band nearby can outweigh that state.", "The rest of the states lies in shells that aren't named, such as most elements' outer s, or in no orbital, as between the atoms. At the lowest empty state it is so large that the named shells are a poor description. Most metals' empty p shells aren't projected on, so their neighbours' counts and shares take in part of that weight.", "The remaining notes are on the crystal's structure and ground state.", "The gap of a halide in r²SCAN+rVV10 is typically 25 to 35% too narrow, by our tests."], "values": {"filled_shells": {"K 3p": {"electrons_per_atom": 6.0, "centre_eV": -11.77, "lower_mark_eV": -12.2, "upper_mark_eV": -11.2}, "Ga 4s": {"electrons_per_atom": 0.8, "centre_eV": -9.0, "lower_mark_eV": -15.9, "upper_mark_eV": -6.5}, "Ga 4p": {"electrons_per_atom": 1.5, "centre_eV": null, "lower_mark_eV": null, "upper_mark_eV": -3.7}, "Cl 3p": {"electrons_per_atom": 5.6, "centre_eV": -2.01, "lower_mark_eV": -4.3, "upper_mark_eV": -0.3}}, "shares_within_0.3_eV_of_the_valence_band_top_percent": {"Cl 3p": 98, "the rest": 2}, "shares_within_0.3_eV_of_the_conduction_band_bottom_percent": {"Ga 4s": 39, "Cl 3p": 29, "Ga 4p": 1, "the rest": 31}, "shares_of_the_highest_filled_state_percent": {"Cl 3p": 99, "the rest": 1}, "shares_of_the_lowest_empty_state_percent": {"Ga 4s": 33, "Cl 3p": 23, "the rest": 44}}, "structure": {"cell": {"a": 12.247, "b": 14.336, "c": 7.132}, "sites": [["K", "4a", 0, 0.0614, 0], ["K", "8b", 0.1931, 0.4028, 0.1303], ["Ga", "4a", 0, 0.3049, 0.7008], ["Cl", "4a", 0, 0.3018, 0.3966], ["Cl", "4a", 0, 0.4494, 0.8082], ["Cl", "8b", 0.1412, 0.2354, 0.8262], ["Cl", "8b", 0.1738, 0.0555, 0.2958]], "relaxed_in": "r²SCAN+rVV10", "starting_structure": "a calculated one from the Alexandria database"}, "ground_state": {"method": "r²SCAN+rVV10", "program": "our DFT code", "energy_above_hull_meV_per_atom": 77, "magnetic_order": "none"}, "notes_on_the_results": {"notes": ["Part of Ga 4p lies far down, among the s bands, which pull its lower mark down to −15.9 eV, and can pull its centre too, which comes out at −8.11 eV, so neither is given as a value.", "The highest energy at which K 3p holds most of the states is −11.05 eV, and the next band begins 4.45 eV above that."]}, "run_times": {"this_property": ["Our DFT code, r²SCAN+rVV10 single point with density of states (20 atoms, 36 k-points, 288-point k-mesh for the density of states): 44 s on 16 vCPUs (AMD EPYC)."]}}